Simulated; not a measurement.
{"formula": "Sr2NdTaO6", "space_group": "P2_1/c", "property": "point defect", "of": {"defect": "Ta vacancy"}, "method": {"name": "DD-RSH-CAM supercell at one k-point, with the atoms held where r²SCAN left them after a search in PBEsol, and corrected for its size", "program": "VASP 6.6.1, with our DFT code for the band gap and the permittivities, and pydefect 0.10.1 for the correction"}, "notes": ["Charges from +3 to −5 were calculated, in a supercell of 80 atoms whose images lie 11.7 Å apart. There, at one mean-value k-point, away from Γ, VASP relaxed 80 defect structures with PBEsol, and then, with r²SCAN, the best at each charge that the defect held. A relaxation stops, often at its first step in the second functional, once it is predicted to gain under 4 meV more in the first or 8 meV in the second, and that gain is counted. One that runs out of steps may have up to 50 meV left. The size correction (after Kumagai and Oba) uses a static permittivity of 27 to 36 by axis.", "Each charge's spin was chosen at a k-point that splits degenerate levels, and in PBEsol unless another came close there, so a higher one may be the true one. Only the nearest neighbours are listed, so longer bonds may be left out.", "The remaining notes are on the crystal's structure and ground state.", "Nd is calculated as trivalent, with its 4f electrons held in the core, so their moment and levels are left out. Its PAW file is pslibrary's, regenerated with an added f projector that was set by agreement with VASP.", "The gap in r²SCAN is usually too narrow, but the 4f levels that are left out, above all Pr's and Tb's, can really lie inside a wide gap, and make the real one narrower still.", "The ground state's values with spin–orbit coupling are our DFT code's without it, plus the changes that VASP finds in r²SCAN, since our DFT code can't add it with our PAW files that hold 4f electrons in the core."], "caution": "Some of these results are doubtful; see the notes after them.", "structure": {"cell": {"a": 5.871, "b": 6.015, "c": 10.203, "beta": 124.82}, "sites": [["Sr", "4e", 0.2604, 0.0443, 0.7487], ["Nd", "2a", 0, 0, 0], ["Ta", "2d", 0.5, 0, 0.5], ["O", "4e", 0.1772, 0.0352, 0.2722], ["O", "4e", 0.2735, 0.6863, 0.0469], ["O", "4e", 0.3732, 0.2729, 0.555]], "relaxed_in": "r²SCAN", "starting_structure": "a measured one from the Crystallography Open Database"}, "values": {"host_band_gap_eV": 6.64, "stable_charges": null, "transition_levels": [{"charges": "+3/-1", "above_valence_band_eV": null, "below_conduction_band_eV": null}, {"charges": "-1/-3", "above_valence_band_eV": null, "below_conduction_band_eV": null}, {"charges": "-3/-5", "above_valence_band_eV": 3.27, "below_conduction_band_eV": 3.38}]}, "ground_state": {"method": "r²SCAN", "program": "our DFT code", "energy_above_hull_meV_per_atom": 0, "magnetic_order_without_4f_moments": "none"}, "notes_on_the_results": {"notes": ["VASP then ran DD-RSH-CAM on nine of the defect's structures and on the perfect cell, with the atoms held. Those are the states that were stable in r²SCAN or might become so, and the hybrid hasn't tested any other charge. The valence-band top is the perfect cell's highest level, moved by r²SCAN's step from its k-point to the true top, and the gap of 6.6 eV is DD-RSH-CAM's by our DFT code. These values leave out spin–orbit coupling, which narrows the ground state's gap by 0.06 eV. The 4f electrons of Nd are held in the core, so any band edge, level or trapping that they would bring is left out. DD-RSH-CAM's share of exact exchange falls from 100% at short range to 24% at long range, which is the inverse of the crystal's electronic permittivity, and is half way between at 0.3 Å. Where a band edge is made of d levels whose shell isn't full, DD-RSH-CAM's gap can be far too wide: by 1 to 3 eV in the monoxides from MnO to NiO (Liu et al., 2020, J. Phys.: Condens. Matter 32, 015502). In our tests it is 0.7 eV too wide in TiO₂, whose shell is empty, and in LiCoO₂, whose cobalt has no moment, it is 6.5 eV where HSE06 gives 4.2.", "The study in r²SCAN has these doubts. The closed shell at a charge of +1 came out unstable beside a stable open one, from whose structure it wasn't started. So a lower form or spin of it may have been missed, and its energy and levels aren't settled. The hybrid ran only on its structures, so a level beside a charge of +1 isn't settled here either.", "As the Fermi level rises through the gap, the defect's charge seems to go from +3 to −1, then −3, then −5. (+3/−1) isn't settled, and came out 2.66 eV above the valence-band top and 3.99 eV below the conduction-band bottom. It takes more than one electron at once (negative U), and there the charge +2 lies 0.28 eV higher, +1 lies 1.07 eV higher and 0 lies 0.42 eV higher. (−1/−3) isn't settled: at a charge of −2, its hole might trap itself in so polar a crystal, and no distortion that would trap it was calculated. Whatever that state's energy, the charges −1 and −3 cross 3.09 eV above the valence-band top and 3.55 eV below the conduction-band bottom. The charge of −1 may not be stable at all, since the state at a charge of −2 may lie lower. (−3/−5) lies 3.27 eV above the valence-band top and 3.38 eV below the conduction-band bottom. It takes more than one electron at once (negative U), and there the charge −4 lies 0.22 eV higher.", "Counting from the valence-band top, the study from r²SCAN's energies, in HSE06's gap of 5.3 eV, has (+3/+2) at 1.32 eV; (+2/0) at 1.61 eV; (0/−1) at 1.68 eV; (−1/−3) unsettled at 2.04 eV; (−3/−5) at 2.36 eV. That puts (+3/+2) 3.95 eV, (+2/0) 3.66 eV, (0/−1) 3.60 eV and (−3/−5) 2.91 eV below HSE06's conduction-band bottom. Not all of that study's levels are settled.", "At a charge of −5, one Sr atom nearby moves 1.0 Å towards the site, and then has 5 O at 2.41 to 2.64 Å, while 3 other Sr atoms move 0.6 to 0.8 Å towards the site. At a charge of −3, one Sr atom nearby moves 1.2 Å towards the site, and then has 5 O at 2.40 to 2.82 Å, while 2 other Sr atoms move 0.6 to 0.8 Å towards the site, and two O have formed a bond of 1.49 Å. At a charge of −1, one O atom nearby moves 1.1 Å, and then has 1 O at 1.49 Å, while 5 other O atoms move 0.6 to 1.0 Å, and 4 atoms have between them formed 2 O–O bonds of 1.49 Å. At a charge of +3, with two unpaired electrons and 93% of the atoms' spin on three O, one O atom nearby moves 1.7 Å, and then has 2 O at 1.44 Å, while one other O atom moves 1.2 Å, and 5 atoms have between them formed 3 O–O bonds of 1.35 to 1.44 Å.", "At a charge of +2, DD-RSH-CAM leaves a force of 4.4 eV/Å, net of any in the perfect cell, on an atom of a localised state that misses being stable by 0.28 eV, so that state might gain up to some tenths of an eV by relaxing.", "At a charge of −1 and −3 at least one starting structure didn't settle, or rearranged the whole cell, and is left out. At a charge of −3 or above, the vacancy's holes can bond the anions around it in many ways. So further starting structures brought those anions together, or moved one towards the empty site. The most promising new structures, if any, were also relaxed in r²SCAN, and count where it finds them clearly lower. A still lower one isn't ruled out. At a charge of −5 the correction for the cell's size is 2.6 eV. It takes the charge as a point, and hasn't been tested here at so high a charge, so what rests on that state is less sure than usual."], "on_the_method": {"known_error": "This sort of defect wasn't checked systematically, but donors' levels deeper than 0.1 eV were 0.4 eV from measured ones on average, and anion vacancies' 0.2 eV."}}, "run_times": {"this_property": ["Our DFT code, r²SCAN DFPT permittivity and Born charges with their ground state (20 atoms, 36 k-points, 144-point k-mesh for the field's response in a reduced basis): 2.5 min on 16 vCPUs (AMD EPYC).", "Our DFT code, RPA@r²SCAN dielectric matrix at one q-point with its ground state (20 atoms, 2 k-points, 1,234 empty bands, 150 eV screening cutoff): 32 s on 16 vCPUs (Intel Xeon).", "Our DFT code, DD-RSH-CAM single point (20 atoms, 24 k-points): 75 s on 16 vCPUs (Intel Xeon).", "Our DFT code, DD-RSH-CAM's screened stand-in single point with band energies (20 atoms, 24 k-points, bands at 4 k-points): 92 s on 16 vCPUs (AMD EPYC).", "Our DFT code, r²SCAN single point (20 atoms, 36 k-points): 9 s on 4 vCPUs (Intel Xeon 6975P-C).", "Our DFT code, HSE06 single point with band energies (20 atoms, 24 k-points, bands at 4 k-points): 97 s on 16 vCPUs (AMD EPYC).", "Our DFT code, r²SCAN single point with band energies (20 atoms, 64 k-points, bands at 4 k-points): 29 s on 4 vCPUs (AMD EPYC).", "Our DFT code, r²SCAN DFPT Γ-point phonons, permittivity and Born charges with their ground state (20 atoms, 36 k-points, 144-point k-mesh for the field's response in a reduced basis): 9.6 min on 16 vCPUs (AMD EPYC).", "pydefect, finite-size charge corrections, 106 runs: 1 to 4 s each on 4 vCPUs, summing to 3.8 min.", "Its runs, timed or not, include those on the perfect crystal, and the semilocal search for the defect's structures."]}}